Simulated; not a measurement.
{"fragment": "CH2CH2OH", "formula": "C2H5O", "covered_by": "CH2CHCHCH2*, 2 in the cell, or 1.8 a nm²", "face": "Mo(110)", "about": "Part of a network of reactions for the thermal atomic layer deposition of Mo on itself. The slab was cut from the crystal at rev-vdW-DF2's lattice (a = 3.149 Å), and is 6.7 Å thick, with its lowest 50% of atoms held. In rev-vdW-DF2's tests of this slab with Cl, CO and an adatom, a finer k-mesh than the energies' moved an energy of adsorption by up to 0.03 eV (1.5%), a wider cell (where the site was the same) by 0.02 eV (0.8%), and more held layers by 0.02 eV (0.9%), where the percentages are of those energies' mean size. ", "method": "Plane-wave PAW DFT in our DFT code. rev-vdW-DF2 made the structures and vibrations, from starts that learned potentials proposed, and r²SCAN+rVV10, optB88-vdW and RPBE are single points on those structures. optB88-vdW is close kin to rev-vdW-DF2, so their agreement shows little. RPBE has no dispersion, so it binds large fragments too weakly, to the slab and to each other. A star marks what is adsorbed. Energies are electronic, with no zero-point energy unless they say so. PET-MAD ran with D3 dispersion. The slab is Mo64, with its lowest 32 atoms held, in a cell of 1.12 nm² by 25 Å, with a dipole correction. Its k-mesh is 2×2 shifted for structures and 3×3 for energies, which are extrapolated from a Gaussian smearing of 0.2 eV. Each energy had a search for lower electronic states. rev-vdW-DF2's also tested for a magnet, and the other methods have spin only where it found one. In a bond or a structure the slab's atoms are marked (s) and the layer's (l), and z is from the slab's highest atom under the layer alone. Atoms count as bonded within 1.22 times the sum of their covalent radii plus 0.1 Å, and hollows of different stacking aren't told apart. Wavenumbers are with the slab held still, so by the reduced mass the stretch of a bond to one of its atoms is too low, by up to about half where that atom is much the lighter. The layer is held still too, so the stretch of a heavy atom's bond to one of its light atoms can be several times too low. The layer's copies are spectators, and whatever the equation names is added to them. Every structure has that same count, which stay whole on the slab but are arranged anew, and its energy is taken against the layer alone, as its own search arranged it, which needn't be the lowest way. What is added can squeeze the spectators into the rest of a small cell, which can cost more than on a wide face at this coverage. Only a metal atom that is added, bare or in a complex, may bond to spectators, and not if one of its ligands is their like. Any other bond to one counts as another species, and so as another step. Whether such a layer would form, or last at a process's temperature, isn't tested here.", "the_layer_alone_in_rev-vdW-DF2": {"copies_by_their_bonds": {"C to 2 Mo (×4); H to 1 Mo": 1, "C to 1 Mo; C to 2 Mo (×2); C to 3 Mo; H to 1 Mo (×2)": 1}}, "known_errors": ["Against 9 binding energies of H, O and small molecules on Ru, Rh and Ir, derived from measurements, the mean absolute error was 0.33 eV (29% of the mean size) in rev-vdW-DF2, 0.49 (43%) in r²SCAN+rVV10, 0.33 (29%) in optB88-vdW and 0.29 (25%) in RPBE. In rev-vdW-DF2, all of them were too strong. RPBE's error is mostly that of NH₃ and two alkanes, which it binds too weakly or not at all. In rev-vdW-DF2, 7 differences between them of over 0.2 eV (0.61 on average) were 25% off, and 100% had the right sign. So rev-vdW-DF2 missed our pass mark (0.2 eV and 25%, with differences under 50% off and 85% right in sign). Trends between faces are barely tested. No measured case had a halogen, a precursor or a large ligand, or was on Mo or a compound.", "That check is of clean faces. Among spectators only two values were checked, water's binding among O on Ru and CO's barrier to burning among O on Rh (with 0.44 of a layer, against the measured 0.5), and the mean absolute error was 0.18 eV (20% of the mean size) in rev-vdW-DF2, 0.33 (37%) in r²SCAN+rVV10, 0.18 (21%) in optB88-vdW and 0.27 (30%) in RPBE. These are too few for a pass.", "A lower arrangement may exist. A fragment that is no step's reactant has seldom had such a start.", "Of 161 random states and tops on covered faces, a search twice as long from another seed found one lower by over 0.1 eV for 29 (18%), by 1.12 eV at most, and only a higher one for 25. It found one for 1 of the 2 that had none.", "In 14 random cases with no spin in the narrower cells, VASP's r²SCAN+rVV10 gave the saddles' heights over their two ends within 0.008 eV of this program's on average (1.0% of their mean size), and 0.04 eV at worst."], "search": "The learned potential PET-MAD relaxed 72 starts, and then 48 changes to the lowest. One more had DFT's state on the clean face, held while the spectators settled. Some were set aside, as a spectator broke up (7 starts); it broke up (3 starts); it bonded to a spectator (3 starts). Another learned potential relaxed the lowest again. DFT relaxed 6 of the proposed structures.", "reaction": "2 CH4(g) + H2O(g) → CH2CH2OH* + 2.5 H2(g)", "its_energy_eV": {"covered": {"rev-vdW-DF2": 1.1, "r²SCAN+rVV10": 1.12, "optB88-vdW": 1.09, "RPBE": 2.54, "range": "1.45 eV, 99% of their mean size (0.03 eV without RPBE)", "signs": "agree"}, "clean": {"rev-vdW-DF2": 0.9, "r²SCAN+rVV10": 0.91, "optB88-vdW": 0.89, "RPBE": 2.19}}, "rise_from_the_clean_face_eV": {"rev-vdW-DF2": 0.21, "r²SCAN+rVV10": 0.21, "optB88-vdW": 0.21, "RPBE": 0.34, "range": "0.13 eV, 54% of their mean size (0.00 eV without RPBE)", "signs": "agree"}, "in_rev-vdW-DF2": {"bonded": "C to 2 Mo; H to 1 Mo; O to 2 Mo", "bonded_on_the_clean_face": "C to 2 Mo; H to 1 Mo; O to 2 Mo", "bonds_to_the_slab_Å": {"C1–Mo(s)": [2.32, 2.49], "H2–Mo(s)": [2.15], "O7–Mo(s)": [2.34, 2.35]}, "own_bonds_Å": {"C1–H2": 1.13, "C1–H3": 1.1, "C1–C4": 1.5, "C4–H5": 1.1, "C4–H6": 1.1, "C4–O7": 1.5, "O7–H8": 0.98}, "bader_charge_e": -0.56, "bader_charges_e": {"C1": -0.36, "H2": -0.05, "H3": 0.01, "C4": 0.36, "H5": 0.02, "H6": 0.01, "O7": -1.11, "H8": 0.56}, "work_function_eV": {"the_layer_alone": 3.86, "with_it": 3.34}, "wavenumbers_cm-1": "105 150 204 240 257 332 406 468 544 741 893 971 1075 1105 1170 1232 1328 1342 1424 2596 2922 2935 2992 3466", "to_the_nearest_spectators_Å": ["H3–H(l) 2.20", "H5–H(l) 3.30"], "structure_Å": "C1 0.00 0.00 1.88; H2 -0.50 1.01 2.01; H3 -0.72 -0.71 2.33; C4 1.26 -0.02 2.70; H5 1.40 -0.98 3.22; H6 1.35 0.82 3.41; O7 2.45 0.14 1.79; H8 3.25 0.42 2.28; Mo(s) 0.25 -1.17 -0.11; Mo(s) -0.60 1.37 -0.11; Mo(s) 3.04 -1.15 -0.09; Mo(s) 2.13 1.41 -0.15; H(l) -2.58 0.41 2.68; H(l) 1.73 -4.10 2.20"}, "run_times": ["a search for a fragment's layers with the learned potential PET-MAD (114 atoms): 840 s on 16 vCPUs (AMD EPYC).", "anneals by molecular dynamics, and relaxations with a learned potential, and not DFT (84 atoms): 120 s on one shared H100.", "relaxations with a learned potential, and not DFT, 2 runs (84 to 92 atoms): 2 s each on one shared H100.", "rev-vdW-DF2 relaxation of a slab in our DFT code, 10 runs (84 to 92 atoms): 75 to 428 s each on 16 vCPUs (AMD EPYC, Intel Xeon).", "rev-vdW-DF2 single point on a slab in our DFT code, with a search for lower electronic states, 4 runs (84 to 92 atoms): 36 to 936 s each on 16 vCPUs (AMD EPYC, Intel Xeon).", "a search for a fragment's poses with the learned potential PET-MAD (72 atoms): 413 s on 16 vCPUs (AMD EPYC).", "a search for a fragment's poses among spectators with the learned potential PET-MAD (92 atoms): 535 s on 16 vCPUs (Intel Xeon).", "a search for spectators' places around a held fragment with the learned potential PET-MAD (92 atoms): 86 s on 16 vCPUs (Intel Xeon).", "r²SCAN+rVV10 single point on a slab in our DFT code, with a search for lower electronic states, 2 runs (84 to 92 atoms): 217 to 427 s each on 16 vCPUs (AMD EPYC, Intel Xeon).", "optB88-vdW single point on a slab in our DFT code, with a search for lower electronic states, 2 runs (84 to 92 atoms): 91 to 94 s each on 16 vCPUs (AMD EPYC, Intel Xeon).", "RPBE single point on a slab in our DFT code, with a search for lower electronic states, 2 runs (84 to 92 atoms): 46 to 111 s each on 16 vCPUs (AMD EPYC, Intel Xeon).", "rev-vdW-DF2 force constants of an adsorbate by finite differences in our DFT code, 2 runs (92 atoms): 403 to 1,633 s each on 16 vCPUs (AMD EPYC, Intel Xeon)."]}